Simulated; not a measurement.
{"formula": "CeAu4Si2", "space_group": "Cmmm", "property": "magnetic moments under pressure", "method": {"name": "r²SCAN, from cells of slightly less and more volume with the shape and atoms relaxed, at 0 K", "program": "dft", "known_error": "In our tests of r²SCAN on three strongly magnetic metals, the net moment's fall with pressure was within 12% of the measured one in two of them, but three times too small in YFe₂, and in 29 crystals whose d ln m/d ln V was 1 or more, another meta-GGA found no magnetic order in half, and typically differed by a factor of two in the rest."}, "notes": ["The values leave out spin–orbit coupling.", "The remaining notes are on the crystal's structure and ground state.", "r²SCAN leaves the 4f electron of trivalent Ce at the Fermi level, which can make an insulator a metal. A partly filled 4f shell has several states in r²SCAN, and a calculation can end in one that is up to 0.1 eV per atom above the lowest.", "r²SCAN can give a metal moments that are too large, or that the real one lacks, and can choose the wrong order."], "caution": "Some of these results are doubtful; see the notes after them.", "values": {"log_moment_slope_with_log_volume": 0.58, "hydrostatic_bulk_modulus_GPa": 115}, "structure": {"cell": {"a": 4.385, "b": 13.661, "c": 4.396}, "sites": [["Ce", "2a", 0, 0, 0], ["Au", "4i", 0, 0.3253, 0], ["Au", "4j", 0, 0.1742, 0.5], ["Si", "4j", 0, 0.413, 0.5]], "relaxed_in": "r²SCAN", "starting_structure": "a calculated one from the Materials Project"}, "ground_state": {"method": "r²SCAN", "program": "dft", "energy_above_hull_meV_per_atom": 0, "magnetic_order": "ferromagnetic", "kind_of_order_is_decided_in_this_method": false}, "notes_on_the_results": {"notes": ["With 2% less and more volume (steps of 0.02 in ln V), and the shape and atoms relaxed, in the same magnetic order, the pressure changes by +2.43 and −2.18 GPa, which is a bulk modulus of 115 GPa. Each 1% of volume changes a by 0.44%, b by 0.11% and c by 0.45%.", "The integral of the spin density's size, which is 0.16 μB per atom, changes by −1.33% when squeezed and by +1.01% when stretched, so d ln m/d ln V is 0.58. The net moment changes by −0.017 and +0.011 μB per formula unit.", "Its elastic constants didn't settle whether the structure is mechanically stable, and these results are for it with its symmetry kept.", "The remaining notes are on the crystal's structure and ground state.", "The magnetic order is undecided, since the lowest states are too close to rank with confidence."]}, "run_times": {"this_property": ["r²SCAN relaxation in a fixed cell, 9 runs (7 atoms, 672 k-points, spin-polarised): from 97 s to 5.3 min (both of those: 4 steps) on 16 vCPUs (AMD EPYC), summing to 19 min."]}}